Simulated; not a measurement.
{"material": "amorphous SiO₂/largely crystalline HfO₂ with an oxide layer of Ce", "family": "dipole layers between amorphous silica and largely crystalline hafnia", "design": {"dopant": "Ce", "codopant": null, "share": 50}, "added_cations_1e14_per_cm2": {"Ce": 7.26}, "method": "Learned potentials made this structure. NEP89 quenched the two films, and PET-MAD relaxed them, and then, with every mass set to 25 u, melted the middle of the stack at 5000 K, held it at 3200 K for 4.5 ps, cooled it to 1400 K in 9 ps and then to 100 K, and relaxed it. r²SCAN at 500 eV (PAW, Γ point, dipole correction) then relaxed it for up to 12 steps, towards 0.12 eV/Å. Atoms tagged 0 stayed where the potentials put them, and those tagged 2 moved as one body. The undoped stacks' and crystalline oxides' values were calculated beforehand in the DFT code, with the same PAW files. A threshold shift is the vacuum step of a blank, which is the same stack with a layer of HfO₂, less this stack's.", "check_against_measurements": "This method missed its check: for six elements, differences between mean shifts were 0.32 V off, where 0.25 was allowed and predicting no change gives 0.44. That supports a large change's direction, and not its size. The other quantities are unchecked. No measured shift was compared for Ce.", "limits": "There is no silicon channel, gate metal or fixed charge, and the layer was put at the interface by hand. The potentials have no explicit long-range electrostatics. PET-MAD's energies favour large dipoles more than r²SCAN's do, so it probably exaggerates differences between layers. The slab's free faces can set its gap. The melt's height is fixed by an assumed volume for each oxide, which the added thickness mostly repeats.", "note": "This is one small glass. Its step scatters from glass to glass by 0.6 to 1.2 V, depending on the layer, so only the mean of many is a prediction. A state's shares are as the DFT code divides it among the atoms, and another division would give other shares.", "zero_of_the_shifts": "The blank only adds HfO₂ to HfO₂, which should shift nothing, yet its vacuum step lies 0.26 ± 0.05 V from that of the stack with no layer, for an unknown cause. So the zero of these shifts is unsure by about that much, and those from the blank were mostly more negative than the measured ones.", "threshold_shift_of_all_cells_V": {"mean": -0.481, "standard_error": 0.057, "cells": 124, "mean_from_the_stack_with_no_layer": -0.22}, "r2SCAN": {"vacuum_step_hafnia_less_silica_eV": -1.527, "slab_gap_eV": 1.62, "highest_filled_state_shares": {"O": 0.92, "Si": 0.01, "Hf": 0.02, "Ce": 0.06}, "lowest_empty_state_shares": {"O": 0.03, "Si": 0.0, "Hf": 0.0, "Ce": 0.97}, "threshold_shift_V": 0.158, "largest_force_left_eV_per_angstrom": 0.12, "dopants": {"Ce": {"effective_coordination_number": 5.04, "oxygen_bond_angstrom": 2.241, "share_of_its_oxygens_on_Si": 0.41, "share_of_its_oxygens_on_Hf": 0.56}}, "Si_O_Si_bridges": 40, "oxygens_on_one_Si": 16, "O_O_bonds": 0}, "structure_from_the_learned_potentials": {"cell_angstrom": [10.5, 10.5, 30.0], "elements": "O O Si O O O O Si Si O O Si O O O Si O O Si Si Si O O Si O O O Si O O Si Si O O O O O Si Si O O O Si Si O O Si O O Si O O O O O O O O O Si O Si Si O O O O Si Si O O Si Hf O O O Hf Hf O O O Hf O Hf O Hf Hf O O Hf Hf O O O O Hf O O O O Hf Hf O Hf Hf O O O O O O O O O Hf Hf Hf Hf O O O O O Hf O O Hf O O O O Hf O O O Hf Hf O O O Hf O O O O O O O O O Ce O O O O O Ce Ce Ce O Ce Ce O O O O Ce Ce", "tags": "100010111010110001101101111100110011101101010001000101011110010100001000112212121111212222222122211212122112112211121222122111111112122211221221111111111111111111111111", "positions_angstrom": [[9.814, 3.054, 10.365], [0.514, 7.755, 8.292], [7.578, 5.099, 6.331], [5.448, 2.96, 7.685], [3.122, 0.368, 18.811], [6.96, 9.418, 6.114], [1.156, 7.174, 17.234], [8.865, 6.446, 11.329], [2.623, 0.572, 9.681], [1.35, 4.02, 5.746], [2.521, 9.123, 16.407], [0.034, 3.964, 6.731], [1.348, 1.563, 9.597], [7.52, 5.56, 17.304], [3.249, 5.728, 5.977], [6.077, 6.374, 8.584], [7.47, 6.648, 5.757], [9.838, 6.305, 10.022], [10.343, 1.55, 10.086], [3.808, 7.034, 6.741], [8.356, 3.338, 11.055], [8.273, 4.876, 11.499], [5.039, 7.69, 5.912], [8.718, 0.716, 12.092], [1.576, 5.682, 12.329], [7.764, 0.128, 10.877], [8.244, 2.283, 12.358], [5.015, 4.98, 10.983], [6.71, 7.757, 8.018], [0.316, 5.029, 7.922], [6.733, 1.088, 9.963], [2.822, 9.4, 12.243], [4.504, 6.445, 8.115], [2.979, 3.756, 7.818], [7.321, 2.639, 9.97], [6.717, 1.532, 17.111], [10.215, 0.725, 11.483], [4.164, 3.02, 8.642], [1.794, 5.405, 13.909], [7.705, 7.594, 11.151], [4.05, 3.232, 5.494], [1.945, 6.109, 9.747], [5.555, 2.891, 6.078], [9.069, 6.126, 17.221], [9.461, 0.794, 8.925], [3.743, 1.508, 9.05], [9.966, 0.881, 7.395], [2.88, 0.179, 11.212], [0.534, 10.145, 7.083], [2.902, 4.169, 6.226], [2.411, 9.718, 8.822], [6.063, 5.887, 10.109], [6.595, 4.036, 5.566], [5.606, 4.148, 12.229], [0.008, 2.388, 7.118], [6.026, 0.544, 13.727], [5.488, 1.057, 10.989], [3.95, 6.122, 11.42], [2.141, 8.121, 11.495], [0.559, 6.25, 8.933], [9.084, 4.483, 6.165], [1.544, 7.919, 15.849], [1.488, 8.949, 7.736], [4.366, 3.853, 9.999], [8.576, 0.774, 6.585], [6.12, 1.372, 5.903], [6.996, 5.216, 7.866], [7.029, 0.372, 6.84], [2.398, 6.535, 11.252], [2.605, 8.134, 6.85], [6.599, 0.377, 8.464], [6.583, 7.89, 6.393], [1.738, 1.943, 19.019], [5.151, 5.189, 16.016], [6.633, 5.403, 24.498], [1.714, 0.155, 22.692], [4.351, 3.66, 20.317], [2.825, 8.902, 22.974], [8.309, 3.498, 18.966], [9.491, 3.654, 22.494], [8.985, 7.279, 18.408], [3.713, 3.777, 15.793], [0.818, 3.884, 19.463], [1.809, 5.359, 18.406], [4.191, 1.905, 24.462], [4.334, 0.307, 20.375], [0.239, 0.152, 24.079], [4.244, 0.156, 22.498], [9.44, 1.905, 24.454], [2.828, 1.905, 22.983], [8.075, 5.402, 22.97], [9.438, 5.408, 24.45], [6.634, 8.898, 24.499], [8.3, 1.825, 20.873], [1.382, 1.903, 24.506], [5.49, 0.15, 24.083], [4.242, 3.652, 22.499], [9.022, 6.521, 15.661], [6.148, 7.223, 19.194], [6.96, 3.651, 22.691], [4.428, 6.928, 20.345], [5.488, 7.15, 24.076], [0.541, 4.486, 14.345], [5.489, 3.651, 24.084], [8.077, 1.902, 22.976], [5.631, 5.28, 20.741], [3.119, 5.347, 20.844], [1.711, 3.653, 22.693], [3.303, 6.851, 18.707], [3.506, 8.856, 20.697], [9.489, 7.152, 22.487], [6.961, 0.152, 22.689], [1.204, 2.187, 17.08], [3.028, 1.965, 20.836], [9.646, 3.466, 20.42], [0.236, 3.653, 24.082], [9.681, 7.314, 20.414], [2.825, 5.405, 22.976], [1.381, 5.406, 24.5], [9.493, 0.157, 22.491], [8.554, 5.439, 20.721], [4.239, 7.15, 22.492], [6.634, 1.899, 24.502], [6.987, 1.879, 19.129], [0.617, 0.031, 18.668], [10.228, 1.584, 15.098], [9.715, 0.079, 20.296], [5.821, 3.67, 18.806], [8.467, 3.539, 15.54], [2.058, 4.58, 16.509], [0.313, 1.763, 20.52], [0.236, 7.152, 24.074], [0.415, 8.938, 20.596], [1.708, 7.153, 22.682], [4.191, 8.901, 24.449], [8.075, 8.902, 22.968], [6.999, 5.228, 19.243], [3.168, 3.572, 18.646], [6.959, 7.152, 22.681], [1.383, 8.9, 24.499], [0.021, 3.506, 15.944], [9.44, 8.904, 24.444], [4.189, 5.406, 24.454], [8.444, 0.337, 18.75], [4.356, 8.939, 12.504], [6.957, 7.633, 13.887], [5.55, 1.949, 20.591], [2.106, 9.994, 13.546], [3.27, 1.952, 14.967], [10.174, 4.978, 17.448], [6.903, 4.982, 15.1], [8.328, 8.907, 20.724], [5.866, 3.007, 14.754], [7.784, 9.498, 16.179], [1.914, 6.867, 14.671], [8.499, 10.236, 13.33], [4.953, 2.092, 12.979], [9.006, 8.197, 14.335], [6.403, 8.924, 12.288], [0.818, 6.592, 19.697], [1.903, 8.802, 18.812], [7.589, 1.272, 15.359], [5.896, 10.355, 19.203], [9.597, 6.911, 12.701], [3.194, 4.575, 14.071], [0.297, 8.88, 15.348], [7.276, 9.058, 18.208], [1.59, 0.532, 15.384]]}, "structure_after_r2SCAN": {"cell_angstrom": [10.5, 10.5, 30.0], "elements": "O O Si O O O O Si Si O O Si O O O Si O O Si Si Si O O Si O O O Si O O Si Si O O O O O Si Si O O O Si Si O O Si O O Si O O O O O O O O O Si O Si Si O O O O Si Si O O Si Hf O O O Hf Hf O O O Hf O Hf O Hf Hf O O Hf Hf O O O O Hf O O O O Hf Hf O Hf Hf O O O O O O O O O Hf Hf Hf Hf O O O O O Hf O O Hf O O O O Hf O O O Hf Hf O O O Hf O O O O O O O O O Ce O O O O O Ce Ce Ce O Ce Ce O O O O Ce Ce", "tags": "100010111010110001101101111100110011101101010001000101011110010100001000112212121111212222222122211212122112112211121222122111111112122211221221111111111111111111111111", "positions_angstrom": [[9.851, 2.956, 10.461], [0.514, 7.755, 8.292], [7.578, 5.099, 6.331], [5.448, 2.96, 7.685], [3.254, -0.2, 18.483], [6.96, 9.418, 6.114], [1.232, 6.616, 17.028], [8.934, 6.26, 11.326], [2.647, 0.547, 9.688], [1.35, 4.02, 5.746], [2.677, 8.514, 16.188], [0.034, 3.964, 6.731], [1.377, 1.536, 9.665], [7.56, 5.134, 17.018], [3.249, 5.728, 5.977], [6.077, 6.374, 8.584], [7.47, 6.648, 5.757], [9.814, 6.205, 9.973], [10.363, 1.469, 10.108], [3.808, 7.034, 6.741], [8.378, 3.184, 11.116], [8.274, 4.729, 11.535], [5.039, 7.69, 5.912], [8.701, 0.482, 12.015], [1.761, 5.226, 12.189], [7.68, -0.025, 10.839], [8.279, 2.058, 12.374], [5.097, 4.93, 11.009], [6.71, 7.757, 8.018], [0.316, 5.029, 7.922], [6.706, 1.021, 9.972], [2.753, 9.222, 12.189], [4.504, 6.445, 8.115], [2.979, 3.756, 7.818], [7.344, 2.544, 10.014], [6.747, 0.921, 16.869], [10.196, 0.516, 11.417], [4.164, 3.02, 8.642], [1.95, 4.804, 13.752], [7.849, 7.481, 11.286], [4.05, 3.232, 5.494], [1.96, 6.061, 9.712], [5.555, 2.891, 6.078], [9.129, 5.648, 16.923], [9.461, 0.794, 8.925], [3.743, 1.508, 9.05], [9.966, 0.881, 7.395], [2.902, 0.029, 11.19], [0.534, 10.145, 7.083], [2.902, 4.169, 6.226], [2.411, 9.718, 8.822], [6.108, 5.891, 10.12], [6.595, 4.036, 5.566], [5.669, 4.104, 12.274], [0.008, 2.388, 7.118], [6.068, 0.27, 13.546], [5.428, 1.042, 10.948], [4.026, 6.094, 11.413], [2.064, 7.897, 11.546], [0.559, 6.25, 8.933], [9.084, 4.483, 6.165], [1.666, 7.337, 15.641], [1.488, 8.949, 7.736], [4.423, 3.835, 10.006], [8.576, 0.774, 6.585], [6.12, 1.372, 5.903], [6.996, 5.216, 7.866], [7.029, 0.372, 6.84], [2.435, 6.334, 11.24], [2.605, 8.134, 6.85], [6.599, 0.377, 8.464], [6.583, 7.89, 6.393], [1.841, 1.341, 18.753], [5.113, 4.708, 15.932], [6.774, 4.796, 24.176], [1.855, -0.452, 22.37], [4.484, 3.07, 19.978], [2.966, 8.295, 22.652], [8.43, 2.893, 18.645], [9.632, 3.047, 22.171], [9.094, 6.799, 18.112], [3.747, 3.188, 15.911], [0.976, 3.274, 19.174], [1.909, 4.826, 18.195], [4.332, 1.298, 24.14], [4.455, -0.286, 20.06], [0.38, -0.455, 23.757], [4.385, -0.451, 22.176], [9.58, 1.298, 24.131], [2.969, 1.298, 22.661], [8.216, 4.796, 22.648], [9.579, 4.801, 24.127], [6.775, 8.291, 24.176], [8.436, 1.231, 20.551], [1.523, 1.296, 24.184], [5.63, -0.458, 23.761], [4.382, 3.045, 22.177], [9.126, 6.085, 15.388], [6.272, 6.646, 18.944], [7.101, 3.044, 22.369], [4.568, 6.347, 20.038], [5.629, 6.543, 23.754], [0.621, 3.926, 14.085], [5.63, 3.044, 23.762], [8.218, 1.295, 22.654], [5.753, 4.672, 20.435], [3.232, 4.725, 20.464], [1.852, 3.046, 22.371], [3.422, 6.306, 18.416], [3.62, 8.266, 20.384], [9.63, 6.545, 22.165], [7.102, -0.456, 22.367], [1.292, 1.727, 16.822], [3.149, 1.403, 20.493], [9.771, 2.882, 20.1], [0.377, 3.046, 23.76], [9.764, 6.739, 20.11], [2.966, 4.798, 22.654], [1.522, 4.798, 24.178], [9.634, -0.45, 22.169], [8.679, 4.842, 20.394], [4.38, 6.543, 22.17], [6.775, 1.292, 24.18], [7.104, 1.279, 18.835], [0.751, -0.487, 18.302], [10.091, 1.099, 15.067], [9.817, -0.504, 19.977], [5.949, 3.085, 18.486], [8.458, 3.169, 15.289], [2.046, 4.12, 16.271], [0.431, 1.169, 20.233], [0.377, 6.545, 23.752], [0.527, 8.368, 20.24], [1.849, 6.546, 22.36], [4.332, 8.294, 24.126], [8.216, 8.295, 22.646], [7.118, 4.634, 18.937], [3.363, 2.989, 18.18], [7.1, 6.545, 22.359], [1.524, 8.293, 24.176], [0.018, 3.05, 15.705], [9.581, 8.296, 24.122], [4.33, 4.798, 24.132], [8.551, -0.272, 18.432], [4.264, 8.806, 12.558], [6.885, 7.28, 13.801], [5.665, 1.363, 20.277], [1.934, 9.831, 13.422], [3.39, 1.398, 14.987], [10.178, 4.468, 17.23], [6.789, 4.628, 14.812], [8.457, 8.34, 20.449], [5.869, 2.63, 14.637], [7.93, 8.994, 15.894], [2.099, 6.274, 14.513], [8.524, 9.959, 13.227], [4.804, 1.845, 12.952], [9.064, 7.864, 14.168], [6.334, 8.678, 12.345], [0.916, 5.992, 19.484], [2.034, 8.221, 18.54], [7.709, 0.963, 15.099], [6.024, 9.726, 18.967], [9.809, 6.573, 12.648], [3.274, 3.866, 13.962], [0.442, 8.328, 15.176], [7.353, 8.488, 17.847], [1.617, 0.005, 15.404]]}, "run_times": ["melt and quench of 2 cells with the learned potential PET-MAD, 64 runs (168 atoms): 2,114 to 5,692 s each on 4 vCPUs (AMD EPYC, Intel Xeon).", "r²SCAN relaxation, 128 runs (168 atoms): 595 to 18,327 s each on 16 vCPUs (AMD EPYC, Intel Xeon).", "HSE06 single point, 4 runs (168 atoms): 548 to 1,435 s each on 16 vCPUs (AMD EPYC, Intel Xeon)."]}